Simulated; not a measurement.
{"formula": "Ca2PtGe2", "space_group": "C2/m", "property": "optical response and colour of a metal", "method": {"name": "r²SCAN", "program": "dft", "known_error": "In our tests on 21 metals, its reflectance near 633 nm missed the measured one by 4 percentage points in the median, but by 19 to 28 in copper, TiN and AuAl₂, and in an earlier test by 38 in VN."}, "notes": ["The spectrum is that of independent particles, without local fields or spin–orbit coupling. The free electrons' damping isn't calculated, but taken as 0.1 eV. The transitions between bands are smeared by 0.1 eV, and their lifetimes, which would smooth peaks and dips, are left out.", "A reflectance is a flat surface's at normal incidence, and the colour is that of its mirror reflection in daylight. They and ε are means over polarisations. The film is free-standing and has that mean ε, and the sunlight is AM1.5G. The sphere is far smaller than the wavelength, and a value for a range is a mean over photon energy. The dip is the lowest clear local minimum from 390 to 750 nm, and its place is only rough.", "The lowest plasmon is taken as the first energy at which ε₁ rises through zero with an ε₂ under 2, or under 5 if that zero is sharp. The strongest peak of energy loss can lie far higher. Over 8 eV ε₁ often grazes zero, so the plasmon can be many eV wide, and another zero could have counted. Its energy hasn't been tested against measurement."], "values": {"unscreened_plasma_energy_of_free_electrons_eV": 3.46, "least_unscreened_plasma_energy_over_polarisations_eV": 2.0, "polarisation_of_plasmon_and_onset": "in the direction in which the crystal conducts best", "lowest_plasmon_eV": 13.62, "interband_onset_eV": null, "reflectance_percent": {"450 nm": 43, "550 nm": 40, "633 nm": 43, "650 nm": 42}, "permittivity_at_633_nm": {"ε1": 7.4, "ε2": 13}, "dip_in_reflectance": {"wavelength_nm": 520, "reflectance_percent": 40}, "interband_ε2": {"0.5 eV": 28, "0.75 eV": 20, "1 eV": 15, "1.25 eV": 12, "1.5 eV": 12, "2 eV": 13, "3 eV": 14, "5 eV": 6.6}, "colour_CIELAB": {"L*": 70, "a*": 3, "b*": -2, "C*": 4}, "sunlight_absorbed_by_an_opaque_piece_percent": 52, "daylight_through_a_10_nm_film_percent": 32, "width_of_hyperbolic_range_eV": 0.06, "absorption_of_a_small_sphere_in_water_um2_per_um3": {"400 to 700 nm": 15, "700 to 1350 nm": 8.5}, "mean_interband_ε2_from_800_to_2500_nm": 16}, "structure": {"cell": {"a": 10.68, "b": 4.372, "c": 10.532, "beta": 118.15}, "sites": [["Ca", "4i", 0.0075, 0, 0.3272], ["Ca", "4i", 0.189, 0, 0.1112], ["Pt", "4i", 0.2725, 0, 0.6549], ["Ge", "4i", 0.3525, 0, 0.4447], ["Ge", "4i", 0.4848, 0, 0.1138]], "relaxed_in": "r²SCAN", "starting_structure": "a calculated one from the Open Quantum Materials Database"}, "ground_state": {"method": "r²SCAN", "program": "dft", "energy_above_hull_meV_per_atom": 1, "magnetic_order": "none"}, "notes_on_the_results": {"notes": ["The free electrons' plasma energy is 3.46 eV (4.6 along b, 3.2 at 44° from a and 2.0 at 16° from c). The plasmon is given for light polarised in the direction in which the crystal conducts best. That polarisation's ε₁ first rises through zero at 1.69 eV, but with an ε₂ of 8.8 that is too damped to count as a plasmon. The lowest zero that is sharp, or has little loss, is the plasmon at 13.62 eV.", "Up to 8 eV, the mean ε₂ of the transitions between bands has a local peak of 15 at 2.1 eV. For light polarised in the direction in which the crystal conducts best, the ε₂ of the transitions between bands is already over 1 at 0.3 eV, the lowest energy that is looked at, so no onset is given. A clear window, in which it stays under 1 just above the plasmon, is looked for only where the plasmon lies under 5 eV.", "At 633 nm, depending on the polarisation, the reflectance runs from 40 to 47%, a contrast of 8 points by the unrounded values.", "The absorption of a small sphere of it in water has no strong, clear peak between 0.5 and 5 eV, but rises to 63 μm² per μm³ by 5 eV. The sphere's plasmon needs ε₁ near −3.5 and a small ε₂.", "From 1.15 eV to 1.21 eV the crystal is hyperbolic: ε₁ is negative for one polarisation and positive for another, and in both larger in size than ε₂. The loss matters least at 1.18 eV, where ε is −12 + 11i along b and 13 + 13i along c. Its lower end is set by the positive ε₁, and just beyond it ε is 12 + 12i along c. Its upper end is set by the positive ε₁, and just beyond it ε is 13 + 13i along c."]}, "run_times": {"this_property": ["r²SCAN single point with independent-particle optics (10 atoms, 300 k-points, 92 empty bands, k·p interpolation between the k-points): 9.7 min on 16 vCPUs (AMD EPYC)."]}}